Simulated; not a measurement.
{"formula": "InBr2", "space_group": "Pnna", "property": "dielectric response", "method": {"name": "r²SCAN perturbation theory for the field, and r²SCAN+rVV10 finite displacements for the vibrations, at 0 K", "program": "dft", "known_error": "In our tests against measurements, in r²SCAN, electronic permittivities of main-group and closed-shell compounds were typically 4% too high (65 crystals), and static ones under 20 were 4% off (85, mostly measured at room temperature)."}, "notes": ["The indices and the reflectance, at normal incidence, hold well below the gap and above the vibrations, and the polarisability is by Clausius and Mossotti's relation. A single permittivity is a mean over directions, and the single index and the reflectance follow from the mean electronic permittivity. The principal indices are listed lowest first, and the birefringence is their spread.", "Tensors have x along a and y in the plane of a and b, and a Born tensor is that of the atom at its site's listed position, with a row for each direction of the field. An element's sites are numbered in the structure's order.", "The listed frequencies are harmonic, at Γ and transverse, with each degenerate set given once. Stability away from Γ wasn't calculated.", "The remaining notes are on the crystal's structure and ground state.", "The gap of a halide in r²SCAN+rVV10 is typically 25 to 35% too narrow, by our tests."], "values": {"static_permittivity": 12.8, "electronic_permittivity": 4.03, "ionic_permittivity": 8.76, "refractive_index": 2.01, "principal_refractive_indices": [1.98, 1.983, 2.062], "birefringence": 0.082, "reflectance_below_the_gap": 0.112, "electronic_polarisability_Å3_per_formula_unit": 12.4, "static_permittivity_tensor": [[14.7, 0, 0], [0, 13.1, 0], [0, 0, 10.6]], "electronic_permittivity_tensor": [[4.25, 0, 0], [0, 3.93, 0], [0, 0, 3.92]], "born_charges_e": [{"site": "In1", "mean": 2.78, "tensor": [[3.22, 0.27, 0], [0.23, 2.69, 0], [0, 0, 2.42]]}, {"site": "In2", "mean": 2.16, "tensor": [[2.46, 0, 0], [0, 2.06, 0.19], [0, 0.33, 1.97]]}, {"site": "Br1", "mean": -1.26, "tensor": [[-1.77, -0.17, -0.47], [-0.27, -1.24, -0.25], [-0.46, -0.18, -0.76]]}, {"site": "Br2", "mean": -1.21, "tensor": [[-1.07, 0.27, -0.34], [0.26, -1.14, -0.41], [-0.27, -0.4, -1.43]]}], "infrared_active_frequencies_cm-1": [27, 30, 39, 39, 42, 44, 45, 47, 50, 50, 54, 59, 59, 65, 70, 72, 83, 84, 87, 192, 213, 221, 221, 235, 238], "permittivity_that_each_adds": [0.84, 0.61, 0.03, 1.42, 0.0, 0.06, 0.15, 0.57, 0.01, 0.92, 1.31, 1.2, 0.08, 0.26, 0.26, 0.04, 0.26, 0.13, 0.09, 0.0, 0.12, 0.18, 0.15, 0.04, 0.04], "other_optical_frequencies_cm-1": [20, 22, 23, 26, 30, 32, 33, 34, 39, 43, 43, 45, 45, 48, 49, 49, 52, 55, 56, 58, 64, 64, 65, 67, 67, 73, 75, 76, 81, 81, 82, 86, 88, 97, 188, 189, 192, 216, 218, 222, 226, 230, 233, 239], "highest_polar_longitudinal_frequency_cm-1": 248}, "structure": {"cell": {"a": 7.909, "b": 10.144, "c": 10.335}, "sites": [["In", "4c", 0.25, 0, 0.1809], ["In", "4d", 0.6742, 0.25, 0.25], ["Br", "8e", 0.0031, 0.5498, 0.8218], ["Br", "8e", 0.1528, 0.6919, 0.4556]], "relaxed_in": "r²SCAN+rVV10", "starting_structure": "a calculated one from the Materials Project"}, "ground_state": {"method": "r²SCAN+rVV10", "program": "dft", "energy_above_hull_meV_per_atom": 29, "magnetic_order": "none"}, "notes_on_the_results": {"notes": ["Of the 8.76 that the ions add to the mean permittivity, 1.42 comes from the vibration at 39 cm⁻¹ (kinetic energy 78% In and 22% Br), 1.31 from that at 54 cm⁻¹ (56% In and 44% Br) and 1.20 from that at 59 cm⁻¹ (58% Br and 42% In). The lowest vibration that adds 0.1 or more is at 27 cm⁻¹ (74% Br and 26% In), and adds 0.84. The polar vibrations' mean frequency, weighted by what each adds and taken over inverse squares, is 44 cm⁻¹.", "The lowest optical vibration's kinetic energy is 65% Br and 35% In, and the highest one's 50% Br and 50% In.", "The structure's symmetry forbids piezoelectricity."]}, "run_times": {"this_property": ["r²SCAN+rVV10 finite-difference Γ-point phonons with their ground state (24 atoms, 24 k-points): 3.2 min on 16 vCPUs (Intel Xeon).", "r²SCAN DFPT permittivity and Born charges with their ground state (24 atoms, 24 k-points, further k-points of its own for the field's response): 41 s on 16 vCPUs (Intel Xeon).", "Together these used 62 vCPU-minutes."]}}